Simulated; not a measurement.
{"formula": "C5H9NO2PbS", "space_group": "P2_1", "property": "Bader charges", "method": {"name": "r²SCAN+rVV10, with Bader's analysis of the density", "program": "our DFT code", "known_error": "In our tests on over 100 crystals, our DFT code's and VASP's mean charges of an element differed by 0.01 e in the median, and by about 0.3 e at most, in perchlorates, where our DFT code's match a calculation with all the electrons."}, "notes": ["Sites are numbered by element in the order of the structure's list, and are given only where an element's atoms differ by 0.05 e or more.", "A Bader charge is not an oxidation state: in a salt it's usually smaller, and in an alloy it also counts how the atoms share the space.", "Our own script averages the atoms' charges, and gives any maximum of the density on a bond between two like atoms of a non-metal or metalloid to those atoms.", "The values leave out spin–orbit coupling.", "The remaining notes are on the crystal's structure and ground state.", "The gap in r²SCAN+rVV10 is typically 20 to 30% too narrow, by our tests.", "With spin–orbit coupling a gap in r²SCAN+rVV10 is usually too narrow, so it needn't be nearer the real one than the gap without."], "values": {"mean_charges_e": {"N": -1.17, "H": 0.12, "Pb": 1.23, "C": 0.4, "O": -1.27, "S": -0.57}, "charges_of_unlike_sites_e": {"H1": 0.04, "H2": 0.45, "H3": 0.42, "H4": 0.05, "H5": 0.03, "H6": 0.01, "H7": 0.02, "H8": 0.01, "H9": 0.02, "C1": 1.72, "C2": 0.33, "C3": 0.0, "C4": -0.03, "C5": -0.02}, "mean_basin_volumes_Å3": {"N": 12.9, "H": 5.7, "Pb": 25.3, "C": 7.3, "O": 15.9, "S": 25.3}}, "structure": {"cell": {"a": 6.211, "b": 6.139, "c": 10.131, "beta": 108.01}, "sites": [["N", "2a", 0.046, 0.0026, 0.3268], ["H", "2a", 0.0476, 0.6464, 0.8743], ["H", "2a", 0.0471, 0.8471, 0.2899], ["H", "2a", 0.1099, 0.5268, 0.6606], ["H", "2a", 0.2004, 0.9136, 0.0378], ["H", "2a", 0.2258, 0.3012, 0.0078], ["H", "2a", 0.29, 0.7871, 0.2032], ["H", "2a", 0.3455, 0.4803, 0.1486], ["H", "2a", 0.4929, 0.8949, 0.1314], ["H", "2a", 0.4802, 0.7919, 0.9027], ["Pb", "2a", 0.2942, 0.1108, 0.5583], ["C", "2a", 0.0375, 0.3929, 0.2815], ["C", "2a", 0.078, 0.1666, 0.2287], ["C", "2a", 0.3128, 0.1418, 0.2067], ["C", "2a", 0.3245, 0.9198, 0.1414], ["C", "2a", 0.3531, 0.3163, 0.11], ["O", "2a", 0.0199, 0.0462, 0.8015], ["O", "2a", 0.0624, 0.4081, 0.4116], ["S", "2a", 0.4578, 0.6497, 0.6245]], "relaxed_in": "r²SCAN+rVV10", "starting_structure": "a measured one from the Crystallography Open Database"}, "ground_state": {"method": "r²SCAN+rVV10", "program": "our DFT code", "energy_above_hull_meV_per_atom": 123, "magnetic_order": "none"}, "run_times": {"this_property": ["Our DFT code, r²SCAN+rVV10 single point with Bader charges (38 atoms, 96 k-points): 23 s on 16 vCPUs (AMD EPYC)."]}}